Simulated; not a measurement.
{"formula": "Sr3ZnO4", "space_group": "Cmmm", "property": "Seebeck coefficient against doping and temperature", "of": {"carriers": "holes"}, "method": {"name": "Boltzmann equation at a constant relaxation time, on HSE06's bands with spin–orbit coupling, as our own script fitted them to its levels and r²SCAN's", "program": "The DFT code and BoltzTraP2 26.3.1", "known_error": "In our only tests with gaps over 1 eV in r²SCAN, on three oxides and TiCoSb, whose gaps reach 2.2 eV, it fell short of all 14 measured coefficients, typically by a third."}, "notes": ["BoltzTraP2 interpolated the bands from 251 k-points that symmetry leaves distinct, and misses further points near the edges by about 3 meV.", "Each mass is that of one parabolic band with as many holes and the same conductivity or Seebeck coefficient.", "The values without an axis are for grains of all orientations side by side.", "While one sign of carrier conducts, the coefficient depends on how the relaxation time changes with energy, and not on its length. The second set of values has scattering in proportion to the density of states, which in doped crystals missed measurements by more, nearly always falling short, and sometimes had the wrong sign.", "Doping only moves the Fermi level in the static crystal's bands, which is crude at 10²¹ per cm³. Phonon drag and polarons are left out, and whether the crystal can be so doped or so heated isn't calculated.", "The remaining notes are on the crystal's structure and ground state.", "The gap in r²SCAN is typically 20 to 30% too narrow, by our tests."], "caution": "Some of these results are doubtful; see the notes after them.", "structure": {"cell": {"a": 6.946, "b": 10.49, "c": 3.414}, "sites": [["Sr", "2a", 0, 0, 0], ["Sr", "4f", 0.25, 0.25, 0.5], ["Zn", "2b", 0.5, 0, 0], ["O", "4h", 0.2903, 0, 0.5], ["O", "4i", 0, 0.2312, 0]], "relaxed_in": "r²SCAN", "starting_structure": "a guess, made by putting other elements into a known structure and scaling its cell"}, "values": {"net_doping_per_cm3": [1e+18, 1e+19, 1e+20, 1e+21], "seebeck_coefficient_microvolt_per_K": {"300 K": [644, 447, 264, 129], "600 K": [787, 589, 393, 212], "900 K": [858, 659, 462, 270]}, "seebeck_coefficient_with_scattering_by_density_of_states_microvolt_per_K": {"300 K": [520, 324, 147, 32], "600 K": [664, 466, 272, 101], "900 K": [749, 551, 354, 168]}, "seebeck_coefficient_by_axis_microvolt_per_K": {"a": {"300 K": [652, 456, 271, 130], "600 K": [785, 587, 391, 207], "900 K": [851, 652, 455, 262]}, "b": {"300 K": [652, 455, 269, 133], "600 K": [834, 636, 441, 268], "900 K": [924, 726, 529, 338]}, "c": {"300 K": [636, 439, 257, 127], "600 K": [782, 584, 388, 209], "900 K": [851, 653, 455, 264]}}, "conductivity_over_relaxation_time_1e18_per_ohm_m_s": {"300 K": [0.022, 0.22, 2.1, 17], "600 K": [0.014, 0.14, 1.4, 12], "900 K": [0.0097, 0.097, 0.97, 9.1]}, "conductivity_over_relaxation_time_by_axis_1e18_per_ohm_m_s": {"a": {"300 K": [0.029, 0.28, 2.8, 24], "600 K": [0.019, 0.19, 1.9, 17], "900 K": [0.013, 0.13, 1.3, 12]}, "b": {"300 K": [0.0037, 0.037, 0.36, 3.0], "600 K": [0.0028, 0.028, 0.28, 2.6], "900 K": [0.0026, 0.026, 0.26, 2.6]}, "c": {"300 K": [0.033, 0.33, 3.1, 24], "600 K": [0.02, 0.2, 2.0, 17], "900 K": [0.014, 0.14, 1.4, 13]}}, "fermi_level_below_the_valence_band_top_eV": {"300 K": [-0.12, -0.06, 0.01, 0.1], "600 K": [-0.33, -0.21, -0.09, 0.05], "900 K": [-0.57, -0.39, -0.21, -0.03]}, "conductivity_mass_in_electron_masses": {"300 K": [1.3, 1.3, 1.4, 1.6], "600 K": [2.0, 2.0, 2.1, 2.3], "900 K": [2.9, 2.9, 2.9, 3.1]}, "seebeck_mass_in_electron_masses": {"300 K": [3.2, 3.2, 3.5, 4.9], "600 K": [4.9, 4.9, 4.9, 5.3], "900 K": [5.6, 5.6, 5.6, 5.7]}, "highest_power_factor_over_relaxation_time_1e10_W_per_m_K2_s": {"300 K": 28, "600 K": 55, "900 K": 66}, "doping_at_that_power_factor_per_cm3": {"300 K": 1e+21, "600 K": 1e+21, "900 K": 1e+21}, "seebeck_coefficient_at_that_power_factor_microvolt_per_K": {"300 K": 129, "600 K": 212, "900 K": 270}, "gap_of_these_bands_eV": 3.49}, "ground_state": {"method": "r²SCAN", "program": "dft", "energy_above_hull_meV_per_atom": 192, "magnetic_order": "none"}, "notes_on_the_results": {"notes": ["The bands are r²SCAN's, corrected by a fit to HSE06's own levels at 56 k-points. Near the edges the fit misses a point that is left out of it by about 7 meV, on average.", "The bands have a gap of 3.49 eV, against a gap of 2.52 eV in r²SCAN with spin–orbit coupling.", "Within 0.3 eV of their top, the valence bands have maxima at Γ (one valley), at the zone-boundary point k = (0, 1, 0.5) (one valley, 0.02 eV lower), at Γ (one valley, 0.09 eV lower), at a point near k = (0.56, 0, 0) (2 valleys, 0.11 eV lower) and further off at other points. Here k is in the reciprocal axes of the conventional cell. Valleys with a barrier of under 15 meV between them count as one.", "The highest power factor is sought among the dopings of 10¹⁷ to 10²¹ per cm³ that give the coefficient the carriers' own sign, and leave the Fermi level within 0.5 eV of the gap. At 300, 600 and 900 K it is still rising at one of those limits."]}, "run_times": {"this_property": ["r²SCAN+SOC single point with band energies, 3 runs (8 atoms, 80 k-points): from 8 s (bands at 42 k-points) to 24 s (bands at 182 k-points) on 16 vCPUs (AMD EPYC), summing to 43 s.", "r²SCAN+SOC single point with band energies, 3 runs (8 atoms, 80 k-points): from 13 s (bands at 12 k-points) to 25 s (bands at 18 k-points) on 4 vCPUs (AMD EPYC), summing to 57 s.", "Gaussian-process model of a hybrid's correction to the bands, 3 runs: 2 s each on 4 vCPUs (AMD EPYC), summing to 6 s.", "HSE06+SOC single point with band energies, 2 runs (8 atoms, 54 k-points, light settings): 48 s (bands at 22 k-points) and 55 s (bands at 18 k-points) on 16 vCPUs (AMD EPYC).", "BoltzTraP2, band interpolation and Boltzmann transport (8 atoms, 9 bands, 251 irreducible k-points): 10 s on 4 vCPUs (AMD EPYC).", "BoltzTraP2, band interpolation and search for valleys (8 atoms, 9 bands, 251 irreducible k-points): 5 s on 4 vCPUs (AMD EPYC).", "Together these used 44 vCPU-minutes."]}}